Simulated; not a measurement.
{"formula": "Rb6InS4", "space_group": "P6_3mc", "property": "orbital make-up of the electronic states", "method": {"name": "r²SCAN+rVV10, with Löwdin's projections of the states", "program": "our DFT code", "known_error": "In our tests on 61 crystals, our DFT code and VASP agreed within 0.05 eV on a centre and 1 point on a share nine times in ten, but another choice of orbitals often changes a share by 10 to 60% of itself, and typically moves a centre by 0.1 eV, or by 0.3 for an early metal's d and 0.7 for a metal's p."}, "notes": ["Our DFT code projects the states on free atoms' orbitals, made orthogonal by Löwdin's method, and our own script averages over energy, so counts and shares are approximate.", "A shell's centre is the mean energy of the middle 80% of its filled states, over all its element's atoms, and its marks are the means around their 10% and 90% points. Its count includes its share of the bonds, so a formally empty shell has one too.", "Energies are from the valence-band top, and states are counted down to −17 eV. A shell may have gaps between its marks, so its centre is a mean and needn't be a level. Weight in a distant band can pull a mark far out, and the centre too.", "The shares of the highest filled and the lowest empty state are means over any states that are degenerate with them. Those within 0.3 eV can differ, since a flatter band nearby can outweigh that state.", "These states are calculated without spin–orbit coupling, which would split In 5p and Rb 4p.", "The remaining notes are on the crystal's structure and ground state.", "r²SCAN+rVV10 can choose the wrong magnetic order, or give one to a crystal that really has none."], "caution": "Some of these results are doubtful; see the notes after them.", "values": {"filled_shells": {"Rb 4p": {"electrons_per_atom": 6.0, "centre_eV": -13.34, "lower_mark_eV": -13.8, "upper_mark_eV": -13.0}, "In 5s": {"electrons_per_atom": 1.0, "centre_eV": -8.2, "lower_mark_eV": -14.5, "upper_mark_eV": -6.7}, "In 5p": {"electrons_per_atom": 1.7, "centre_eV": null, "lower_mark_eV": null, "upper_mark_eV": -4.5}, "S 3p": {"electrons_per_atom": 5.2, "centre_eV": -3.69, "lower_mark_eV": -5.2, "upper_mark_eV": -3.2}}, "shares_within_0.3_eV_of_the_valence_band_top_percent": {"S 3p": 8, "In 5s": 2, "In 5p": 1, "the rest": 89}, "shares_within_0.3_eV_of_the_conduction_band_bottom_percent": {"S 3p": 18, "In 5s": 16, "In 5p": 1, "the rest": 66}, "shares_of_the_highest_filled_state_percent": {"S 3p": 8, "In 5s": 1, "In 5p": 1, "the rest": 90}, "shares_of_the_lowest_empty_state_percent": {"S 3p": 18, "In 5s": 14, "the rest": 68}}, "structure": {"cell": {"a": 10.573, "c": 7.812}, "sites": [["Rb", "6c", 0.1357, 0.8643, 0], ["Rb", "6c", 0.4718, 0.5282, 0.308], ["In", "2b", "1/3", "2/3", 0.6991], ["S", "2b", "1/3", "2/3", 0.021], ["S", "6c", 0.2039, 0.7961, 0.5985]], "relaxed_in": "r²SCAN+rVV10", "starting_structure": "a calculated one from the Alexandria database"}, "ground_state": {"method": "r²SCAN+rVV10", "program": "our DFT code", "energy_above_hull_meV_per_atom": 24, "magnetic_order": "antiferromagnetic"}, "notes_on_the_results": {"notes": ["Part of In 5p lies far down, among the s bands, which pull its lower mark down to −14.1 eV, and can pull its centre too, which comes out at −7.59 eV, so neither is given as a value.", "The highest energy at which Rb 4p holds most of the states is −12.72 eV, and the next band begins 5.75 eV above that.", "The rest of the states lies in shells that aren't named, such as most elements' outer s, or in no orbital, as between the atoms. At the valence-band top and conduction-band bottom it is so large that the named shells are a poor description. Most metals' empty p shells aren't projected on, so their neighbours' counts and shares take in part of that weight.", "The remaining notes are on the crystal's structure and ground state.", "Each spin is spread over several atoms or lies between them. The spin density's absolute value adds up to 0.61 μB per formula unit, and the moments within atomic spheres, without their signs, to 0.02. The state that counts as parallel spins has a net moment of 0.50 μB per formula unit."]}, "run_times": {"this_property": ["Our DFT code, r²SCAN+rVV10 single point with density of states (44 atoms, 36 k-points, 126-point k-mesh for the density of states, spin-polarised): 46 min on 16 vCPUs (Intel Xeon)."]}}